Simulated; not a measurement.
{"formula": "Zn2GaSbO6", "space_group": "R3", "property": "band gap under pressure", "method": {"name": "r²SCAN, from cells of slightly less and more volume with the shape and atoms relaxed, at 0 K", "program": "dft", "known_error": "In our tests of r²SCAN on nine mostly stiff crystals without moments, the gap's dE/d ln V was on average 1.0 eV from the measured one and its dE/dP 7 meV per GPa, though a soft crystal's error per GPa can be many times that."}, "notes": ["The slopes leave out spin–orbit coupling, which can change them.", "The remaining notes are on the crystal's structure and ground state.", "The gap of an oxide of Zn, Cd, In or tetravalent Sn in r²SCAN is often half the real one."], "values": {"gap_slope_with_pressure_meV_per_GPa": 42.0, "gap_slope_with_log_volume_eV": -8.52, "least_direct_gap_slope_with_log_volume_eV": -8.53, "hydrostatic_bulk_modulus_GPa": 203}, "structure": {"cell": {"a": 5.153, "c": 13.606}, "sites": [["Zn", "3a", 0, 0, 0], ["Zn", "3a", 0, 0, 0.4988], ["Ga", "3a", 0, 0, 0.2207], ["Sb", "3a", 0, 0, 0.7173], ["O", "9b", 0.0441, 0.3502, 0.7903], ["O", "9b", 0.0438, 0.6926, 0.2902]], "relaxed_in": "r²SCAN", "starting_structure": "a calculated one from the Alexandria database"}, "ground_state": {"method": "r²SCAN", "program": "dft", "energy_above_hull_meV_per_atom": 42, "band_gap_eV": 2.25, "band_gap_with_spin_orbit_eV": 2.24, "magnetic_order": "none"}, "notes_on_the_results": {"notes": ["With 2% less and more volume (steps of 0.02 in ln V), and the shape and atoms relaxed, the pressure changes by +4.24 and −3.87 GPa, which is a bulk modulus of 203 GPa. Each 1% of volume changes a by 0.28% and c by 0.44%.", "The r²SCAN gap changes by +172 meV when squeezed and by −169 meV when stretched, so dE/d ln V is −8.52 eV and dE/dP is 42.0 meV per GPa.", "The gap stays direct, so the least direct gap has nearly the same slope."]}, "run_times": {"this_property": ["r²SCAN relaxation in a fixed cell, 5 runs (10 atoms, 7×7×7 k-mesh): from 7 s (2 steps) to 14 s (6 steps) on 16 vCPUs (AMD EPYC), summing to 55 s.", "r²SCAN single point with band energies, 3 runs (10 atoms, 98 k-points, bands at 41 k-points): 9 to 11 s each on 4 vCPUs (AMD EPYC), summing to 30 s.", "Together these used 17 vCPU-minutes."]}}